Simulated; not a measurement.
{"formula": "VNi2Ir8", "space_group": "C2/m", "property": "plasma frequency and Fermi velocity", "method": {"name": "r²SCAN", "program": "The DFT code and BoltzTraP2 26.3.1", "known_error": "In our tests on 28 metals, its plasma frequencies missed the measured ones by 13% in the median and were mostly too high, most of all in the magnets Fe and FeSn, at 1.7 and 2.6 times the measured."}, "notes": ["BoltzTraP2 interpolated the bands from 9158 irreducible k-points. The sums over the Fermi surface are at 300 K, without spin–orbit coupling. The plasma frequency is Drude's, unscreened. All electrons are taken to have one mean free path λ, which isn't calculated. Correlations that make electrons heavier are left out."], "values": {"plasma_frequency_eV": 4.02, "rms_fermi_velocity_1e5_m_per_s": 3.01, "resistivity_times_mean_free_path_1e-16_ohm_m2": 10.1, "lowest_plasma_frequency_eV": 3.85, "highest_plasma_frequency_eV": 4.28, "resistivity_times_mean_free_path_along_best_axis_1e-16_ohm_m2": 9.11, "resistivity_times_mean_free_path_along_worst_axis_1e-16_ohm_m2": 10.9}, "structure": {"cell": {"a": 13.584, "b": 3.783, "c": 6, "beta": 105.79}, "sites": [["V", "2a", 0, 0, 0], ["Ni", "4i", 0.2735, 0, 0.3677], ["Ir", "4i", 0.0939, 0, 0.4538], ["Ir", "4i", 0.1817, 0, 0.9092], ["Ir", "4i", 0.3646, 0, 0.8202], ["Ir", "4i", 0.4567, 0, 0.2684]], "relaxed_in": "r²SCAN", "starting_structure": "a calculated one from the Alexandria database"}, "ground_state": {"method": "r²SCAN", "program": "dft", "energy_above_hull_meV_per_atom": 48, "magnetic_order": "none"}, "notes_on_the_results": {"notes": ["The plasma frequency is 4.28 eV at 14° from the normal to the bc plane, 3.90 along b and 3.85 at 14° from c, with a root mean square of 4.02. On their own k-mesh, these sums have 0.92 states per eV and atom at the Fermi level.", "The resistivity times λ is 9.11 × 10⁻¹⁶ Ω m² at 19° from the normal to the bc plane, 10.3 along b and 10.9 at 19° from c, with a harmonic mean of 10.1."]}, "run_times": {"this_property": ["r²SCAN single point with band energies, 33 runs (11 atoms, 336 k-points): from 10 s (bands at 384 k-points) to 21 s (bands at 496 k-points) on 16 vCPUs, summing to 8.0 min.", "BoltzTraP2, band interpolation and Boltzmann transport, 4 runs (11 atoms, 10 bands): from 5 s (152 irreducible k-points) to 63 s (2,974 irreducible k-points) on 4 vCPUs (AMD EPYC), summing to 84 s.", "BoltzTraP2, band interpolation and Boltzmann transport (11 atoms, 10 bands, 9,158 irreducible k-points): 3.6 min on 32 vCPUs (Intel Xeon).", "Together these used 4.1 vCPU-hours."]}}